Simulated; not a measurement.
{"stack_from_the_bottom_up": "Rh(001) | about 7.5 N atoms per nm² | Rh(001)", "subject": "The electrical resistance and the adhesion of a join that holds foreign atoms, such as an etch, a precursor or the air leaves, as at the floor of a via in a chip's wiring.", "series": ["Conductors on both sides of about 7.5 N atoms per nm² (what changes is the conductor)", "About 7.5 foreign atoms per nm² between two crystals of Rh(001) (what changes is their element)"], "method": {"structure": "Plane-wave PAW r²SCAN in our DFT code, at 0 K, with a smooth cutoff centred on 510 eV and no spin–orbit coupling. The slab has 84 atoms and 58 Å², with vacuum beyond it and a dipole correction. Its crystals share one plane lattice, at which each bulk was relaxed along the normal. Each lead's outer planes keep that bulk's spacing, and the upper ones move as one block. The rest was relaxed with 16 k-points in the plane and 0.2 eV of Gaussian smearing, without spin.", "search": "The learned potentials PET-MAD-XS and PET-MAD proposed forms, in 810 relaxations and short anneals. Those varied each crystal's translation and twin, the foreign atoms' places, and the number of each lead's atoms at its face (by whole formula units), which come from or go to its bulk. 3 of 4 independent searches ended within 0.01 J/m² of PET-MAD's lowest. r²SCAN relaxed 13 forms, and the lowest that kept both leads' crystals whole is given. The faces, their orientation and the repeat were chosen, and the foreign atoms were kept at the join and from forming a gas's molecules, so their loss wasn't tried.", "resistance": "Landauer transmission at zero bias between two semi-infinite perfect crystals, from plane-wave PAW DFT in our DFT code, in r²SCAN, PBEsol and LAK (the meta-GGA of Lebeda, Aschebrock and Kümmel), all on one structure. The junction's potential comes from a slab of 180 atoms, with about 15 Å or more of each crystal, k-points that span 38 Å or more, a Gaussian smearing of 0.1 eV and no search for lower electronic states. Each crystal's potential comes from a bulk run of its own. The plane waves fade out smoothly around 510 eV in r²SCAN, 480 eV in PBEsol and 570 eV in LAK. The conductance per area, G, is averaged over the electrons' energies at 300 K, with the atoms at rest, and is summed over 74 inequivalent k-points in r²SCAN, on a fixed mesh of 12×12. With G₁ and G₂ the perfect crystals' ballistic conductances, the specific resistance is 1/G − (1/G₁ + 1/G₂)/2, a formula that takes the arriving electrons' directions to be randomised. 1 fΩ m² is 10⁻¹⁵ Ω m².", "adhesion": "The work of separation is the least that was found for a cut at the join, with the foreign atoms free to take any place on either face, so a fast crack may need more. The leads' atoms only relax after each such move, though that can rebuild a face. None comes from or goes to the bulk on parting, so the faces keep any vacancies of the join. The potentials relaxed 694 partings, and r²SCAN their best 6. Those came from two independent searches, whose works agreed within 0.01 J/m². They tried other places for the foreign atoms only in cuts that ran among them or within about a plane of the nearest, though then from any depth, and only relaxed the other cuts. Each half keeps the stack's plane lattice, and was shaken and relaxed by r²SCAN, with no other search for reconstructions. The energies are single points with 30 k-points and 0.15 eV of smearing, extrapolated to none, each with a search for lower electronic states, which tries other magnetic orders in r²SCAN only. PBEsol and RPBE use r²SCAN's structures, scaled evenly to their own mean volume of the two leads."}, "checks_and_errors": {"resistance": "This method missed its lab check. On sharp joins of 27 pairs of elemental metals, the main method differed from the resistances measured in cold, mostly sputtered multilayers by a factor of 1.8 on average, with 16 too high, and several off by over threefold. A magnet counted by a quarter of the sum of its two spins' resistances. Without the 4 pairs that mix most in those samples the mean factor was 1.6. Where two pairs' measurements differ by over 75%, it ordered them rightly 83% of the time. Through a layer of h-BN it was many orders of magnitude under the one measurement, whose transferred sheet may not have been in clean contact. We found no usable measurement for a conducting liner, a residue or a compound's join. As a second code, SIESTA with TBtrans repeated 88 of our smaller junctions in PBEsol, on the same structures and by the same formula. Of those, 53 had a liner or residue, and 81 were drawn at random. It gave no result on 2 more. It hadn't finished 2 more. Our DFT code's whole resistance differed from SIESTA's by a median 1.9%, and by at most 17%.", "adhesion": "Works of adhesion missed our lab check, on 12 similar pairs, nearly all with Cu. Clean cells at 0 K differed from the measurements, most of which were made hot, by 99% of their size on average (10 too high).", "our_tests_of_these_stacks": "In 12 stacks, longer leads with refined k-points moved the resistance by under 4%, but by 9% through graphene. In eight, denser k-points moved the work by under 1%. The structure is far less sure. Nearly tied forms have differed twofold in resistance. In ten such joins a repeat of 1.6 to 2 times the area, with nearly the same amount, changed the resistance by a median 11% and by up to 33%. It changed the work by a median 11% and by up to 43%, except that the weakest join's doubled. Those changes include any misses of the searches. In 12 drawn at random, a search of twice the effort from another seed ended over 0.01 J/m² lower twice and higher twice, by up to 0.09 J/m² (about 4% of a typical work). ", "limits": "A join with foreign atoms is in the lowest form that was found with the conductors' faces free to rearrange, and not as a process would leave it. Leads of one conductor are aligned or twinned, so their clean join has no ordinary grain boundary and little or no resistance, whereas two conductors' has its own. The repeat is too small for wide islands. Semilocal functionals can make an oxide or a halide conduct too well."}, "layers_in_r²SCAN": {"lower Rh": {"crystal": "fcc", "surface_cells": 8, "principal_strains_in_the_plane_percent": [0.0, 0.0], "strain_along_the_normal_percent": 0.0}, "N": {"atoms": {"N": 4}, "atoms_per_nm2": 6.9, "range_of_their_heights_A": 0.0}, "upper Rh": {"crystal": "fcc", "surface_cells": 8, "principal_strains_in_the_plane_percent": [0.0, 0.0], "strain_along_the_normal_percent": 0.0, "least_angle_between_its_closest_rows_and_those_of_the_crystal_below_deg": 0}, "the_conductor's_atoms_at_the_join_beyond_two_perfect_faces": 0}, "resistance": {"by_method": {"r²SCAN": {"specific_resistance_fOhm_m2": 0.503, "conductance_per_fOhm_m2": 1.08, "perfect_crystal's_ballistic_conductance_per_fOhm_m2": 2.37, "percent_of_channels_reflected": 54.4, "change_in_the_resistance_on_every_other_k_point_percent": 1.6}, "PBEsol": {"specific_resistance_fOhm_m2": 0.495, "conductance_per_fOhm_m2": 1.087, "perfect_crystal's_ballistic_conductance_per_fOhm_m2": 2.35, "percent_of_channels_reflected": 53.8, "change_in_the_resistance_on_every_other_k_point_percent": 1.8}, "LAK": {"specific_resistance_fOhm_m2": 0.506, "conductance_per_fOhm_m2": 1.085, "perfect_crystal's_ballistic_conductance_per_fOhm_m2": 2.41, "percent_of_channels_reflected": 54.9, "change_in_the_resistance_on_every_other_k_point_percent": -2.1}}, "range_across_methods_as_percent_of_their_mean": 2.1, "what_it_adds_to_a_via_of_10_by_10_nm_in_r²SCAN_ohm": 5.03}, "adhesion": {"the weakest cut": {"work_of_separation_J_m2": {"r²SCAN": 3.29, "PBEsol": 3.34, "RPBE": 2.4}, "N_atoms_on_each_half": {"lower": 2, "upper": 2}, "outer_layers_of_each_relaxed_half_ending_at_its_face": {"lower": "8 Rh / 8 Rh / 2 N", "upper": "8 Rh / 8 Rh / 2 N"}, "work_functions_of_the_parted_faces_in_r²SCAN_eV": {"lower half": 5.28, "upper half": 5.28}}}, "other_low_forms": [{"r²SCAN_energy_over_the_given_form_J_m2": 0.008, "r²SCAN_specific_resistance_fOhm_m2": 0.614}, {"r²SCAN_energy_over_the_given_form_J_m2": 0.089, "r²SCAN_specific_resistance_fOhm_m2": 0.526}], "with_copper_for_comparison": {"Cu(111) | about 7.5 N atoms per nm² | Cu(111)": {"specific_resistance_fOhm_m2": {"r²SCAN": 1.45, "PBEsol": 1.42, "LAK": 1.49}, "work_of_separation_J_m2": {"r²SCAN": 2.31, "PBEsol": 2.48, "RPBE": 1.54}, "notes": ["On parting, 9 Cu of the leads moved by over 1 Å (up to 2.1), and the work includes whatever that rebuilding gains."]}}, "bonds_and_charges_in_r²SCAN": {"N": {"its_atoms": {"N": {"atoms": 4, "mean_bader_charge_e": -0.8, "mean_hirshfeld_moment_muB": 0.0}}, "their_neighbours": {"N-N": {"shortest_A": 3.8}, "N-Rh": {"shortest_A": 1.88, "within_2.56_A": {"for_each_atom": 4.0, "mean_A": 1.88}}}, "the_leads'_atoms_that_it_touches_beyond_that_range": {"Rh": {"atoms": 16, "mean_bader_charge_e": 0.22, "mean_hirshfeld_moment_muB": 0.02}}}, "the leads' deeper relaxed planes": {"lower Rh": {"Rh": {"atoms": 16, "mean_bader_charge_e": -0.01, "mean_hirshfeld_moment_muB": -0.01}}, "upper Rh": {"Rh": {"atoms": 16, "mean_bader_charge_e": -0.01, "mean_hirshfeld_moment_muB": -0.01}}}, "net_bader_charge_e_per_nm2": {"N": -5.5}}, "notes": ["From the bottom up, the repeat's layers of atoms around the N are 8 Rh / 8 Rh / 4 N / 8 Rh / 8 Rh, with 1.9, 1.2, 1.2 and 1.9 Å between their mean heights. The plane there that the fewest bonds between the leads' atoms cross has 12% as many as in the lower crystal, counting a bond as fading from 2.77 to 3.09 Å.", "r²SCAN found moments of up to 0.4 μB in the stack, counting the slab's far faces. The other methods' single points lost them, so those moments may be an artefact of r²SCAN."], "structure": {"about": "The relaxed slab. Its first 16 atoms and its next 16 are perfect crystal, which the lower and the upper lead continue.", "cell_A": [[7.6016, 0.0, 0.0], [0.0, 7.6016, 0.0], [0.0, 0.0, 31.0]], "atoms_A": [["Rh", 0.0, 0.0, 8.4], ["Rh", 1.9, 1.9, 8.4], ["Rh", 3.801, 3.801, 8.4], ["Rh", 5.701, 5.701, 8.4], ["Rh", 1.9, 5.701, 8.4], ["Rh", 3.801, 0.0, 8.4], ["Rh", 5.701, 1.9, 8.4], ["Rh", 0.0, 3.801, 8.4], ["Rh", 5.701, 0.0, 6.5], ["Rh", 0.0, 1.9, 6.5], ["Rh", 1.9, 3.801, 6.5], ["Rh", 3.801, 5.701, 6.5], ["Rh", 0.0, 5.701, 6.5], ["Rh", 1.9, 0.0, 6.5], ["Rh", 3.801, 1.9, 6.5], ["Rh", 5.701, 3.801, 6.5], ["Rh", 1.898, 3.812, 22.302], ["Rh", -0.003, 1.911, 22.302], ["Rh", 5.698, 0.011, 22.302], ["Rh", 3.798, 5.712, 22.302], ["Rh", -0.003, 5.712, 22.302], ["Rh", 5.698, 3.812, 22.302], ["Rh", 3.798, 1.911, 22.302], ["Rh", 1.898, 0.011, 22.302], ["Rh", -0.003, 3.812, 24.202], ["Rh", 5.698, 1.911, 24.202], ["Rh", 3.798, 0.011, 24.202], ["Rh", 1.898, 5.712, 24.202], ["Rh", 5.698, 5.712, 24.202], ["Rh", 3.798, 3.812, 24.202], ["Rh", 1.898, 1.911, 24.202], ["Rh", -0.003, 0.011, 24.202], ["Rh", 5.772, 7.54, 14.134], ["Rh", 7.531, 1.963, 14.133], ["Rh", 1.83, 3.74, 14.134], ["Rh", 3.871, 5.764, 14.134], ["Rh", 0.07, 5.764, 14.134], ["Rh", 1.971, 7.54, 14.134], ["Rh", 3.73, 1.963, 14.133], ["Rh", 5.63, 3.74, 14.134], ["Rh", 3.805, -0.003, 12.195], ["Rh", 5.697, 1.903, 12.194], ["Rh", -0.004, 3.798, 12.195], ["Rh", 1.905, 5.704, 12.194], ["Rh", 5.706, 5.704, 12.194], ["Rh", 0.004, -0.003, 12.195], ["Rh", 1.896, 1.903, 12.194], ["Rh", 3.796, 3.798, 12.195], ["Rh", 1.915, -0.005, 10.292], ["Rh", 3.786, 1.905, 10.293], ["Rh", 5.687, 3.796, 10.293], ["Rh", 0.015, 5.706, 10.293], ["Rh", 3.815, 5.706, 10.293], ["Rh", 5.716, -0.005, 10.292], ["Rh", 7.587, 1.905, 10.293], ["Rh", 1.886, 3.796, 10.292], ["Rh", 0.068, 3.749, 16.569], ["Rh", 5.769, 1.972, 16.569], ["Rh", 3.728, 7.549, 16.569], ["Rh", 1.827, 5.773, 16.569], ["Rh", 5.628, 5.773, 16.569], ["Rh", 3.869, 3.749, 16.569], ["Rh", 1.968, 1.972, 16.569], ["Rh", 7.528, 7.549, 16.569], ["Rh", 5.703, 3.809, 18.508], ["Rh", 3.802, 1.914, 18.508], ["Rh", 1.893, 0.008, 18.508], ["Rh", -0.007, 5.715, 18.508], ["Rh", 3.794, 5.715, 18.508], ["Rh", 1.902, 3.809, 18.508], ["Rh", 0.002, 1.914, 18.508], ["Rh", 5.694, 0.008, 18.508], ["Rh", 3.813, 3.807, 20.41], ["Rh", 1.912, 1.916, 20.41], ["Rh", 7.584, 0.006, 20.41], ["Rh", 5.684, 5.717, 20.41], ["Rh", 1.883, 5.717, 20.41], ["Rh", 0.012, 3.807, 20.41], ["Rh", 5.713, 1.916, 20.41], ["Rh", 3.783, 0.006, 20.41], ["N", 2.845, 4.757, 15.351], ["N", 4.754, 0.954, 15.351], ["N", 0.953, 0.954, 15.351], ["N", 6.646, 4.757, 15.351]]}, "run_times": ["r²SCAN relaxation of a bulk crystal, in our DFT code (1 atoms): 8 s on 16 vCPUs (AMD EPYC).", "r²SCAN relaxation of the bulk crystals on their common plane lattice, in our DFT code (1 atoms): 24 s on 16 vCPUs (Intel Xeon).", "search for the stack's forms with the learned potentials PET-MAD-XS and PET-MAD, 4 runs (84 atoms): 715 to 1,313 s each on 16 vCPUs (AMD EPYC).", "r²SCAN relaxation of the stack, in our DFT code, 13 runs (83 to 84 atoms): 327 to 1,367 s each on 16 vCPUs (AMD EPYC, Intel Xeon).", "r²SCAN single point of a strained bulk crystal, in our DFT code (1 atoms): 43 s on 16 vCPUs (Intel Xeon).", "r²SCAN single point, in our DFT code, 5 runs (42 to 84 atoms): 1,773 to 8,801 s each on 16 vCPUs (AMD EPYC, Intel Xeon).", "search for the weakest cut with the learned potentials PET-MAD-XS and PET-MAD, 2 runs (84 atoms): 177 to 222 s each on 16 vCPUs (AMD EPYC).", "r²SCAN relaxation of one of the parted halves, in our DFT code, 12 runs (40 to 44 atoms): 68 to 335 s each on 16 vCPUs (AMD EPYC, Intel Xeon).", "PBEsol relaxation of a bulk crystal, in our DFT code (1 atoms): 8 s on 16 vCPUs (AMD EPYC).", "PBEsol single point, in our DFT code, 2 runs (42 atoms): 190 to 267 s each on 16 vCPUs (AMD EPYC).", "RPBE relaxation of a bulk crystal, in our DFT code (1 atoms): 10 s on 16 vCPUs (AMD EPYC).", "RPBE single point, in our DFT code, 2 runs (42 atoms): 255 to 424 s each on 16 vCPUs (AMD EPYC, Intel Xeon).", "PBEsol single point, in our DFT code (84 atoms): 20 s on one H100.", "RPBE single point, in our DFT code (84 atoms): 21 s on one H100.", "r²SCAN transmission in our DFT code, 3 runs (180 atoms): 82 to 89 s each on one H100.", "PBEsol transmission in our DFT code (180 atoms): 74 s on one H100.", "LAK transmission in our DFT code (180 atoms): 99 s on one H100."]}